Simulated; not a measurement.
{"series": "Capture at the (-2/-3) level of C_Ge in germanium, alone and with a neighbouring defect", "what_changes": "the neighbour", "about": "These values are gathered from the members' own records, and the series may have further members that aren't given here. A pair of members is compared in the methods that have both. The methods disagree on it if two put it in opposite orders, each by more than any stated margin, and it's otherwise too close to tell if one is within that margin. Signs are counted likewise. A percentage is null where the mean size is within the margin. Agreement between methods doesn't show that they're right.", "quantities": [{"quantity": "the level above the valence band, in eV", "methods_and_checks": ["DFT, in supercells of 120 to 224 sites, with the screened hybrid HSE06, r²SCAN with 1/ε∞ of exact exchange (DD-r²SCAN), the middle-range hybrid HISS and plain r²SCAN. Each has its own band edges and its own curves, along the line between the two charges' minima. A small v is a vacancy. HSE06's levels passed their lab check, missing 55 measured ones, mostly in Si, Ge and GaN, by 0.13 eV on average (10% of the gap), while HISS's and r²SCAN's failed it. HSE06's differences within a host missed by 0.14 eV, nearly their own mean size, its only three in oxides were about 0.4 eV too shallow, and no gate oxide or silicon nitride was checked."], "members": [{"member": "C_Ge–v_Ge", "note": "Its own record has further notes. It's outside the gap in r²SCAN.", "HSE06": 0.61, "DD-r²SCAN": 0.6, "HISS": 0.83, "r²SCAN": 0.5}, {"member": "C_Ge–N_Ge", "note": "-2 is never the stable charge. Its own record has further notes. In C_Ge–N_Ge(-2), N has left its site. In C_Ge–N_Ge(-3), N has left its site. It's outside the gap in r²SCAN.", "HSE06": 0.62, "DD-r²SCAN": 0.6, "HISS": 0.83, "r²SCAN": 0.48}], "agreement": {"margin": 0.03, "all methods": {"on_each_member's_sign": {"agree": 2, "disagree": 0}, "on_each_pair's_order": {"agree": 0, "disagree": 0, "too_close_to_tell": 1}}, "DD-r²SCAN against HSE06": {"on_each_member's_sign": {"agree": 2, "disagree": 0}, "on_each_pair's_order": {"agree": 0, "disagree": 0, "too_close_to_tell": 1}, "mean_difference": -0.015, "mean_absolute_difference_as_percent_of_the_mean_size": 2.4, "mean_absolute_difference_in_changes_between_members_as_percent_of_their_mean_size": null}, "HISS against HSE06": {"on_each_member's_sign": {"agree": 2, "disagree": 0}, "on_each_pair's_order": {"agree": 0, "disagree": 0, "too_close_to_tell": 1}, "mean_difference": 0.215, "mean_absolute_difference_as_percent_of_the_mean_size": 35.0, "mean_absolute_difference_in_changes_between_members_as_percent_of_their_mean_size": null}, "r²SCAN against HSE06": {"on_each_member's_sign": {"agree": 2, "disagree": 0}, "on_each_pair's_order": {"agree": 0, "disagree": 0, "too_close_to_tell": 1}, "mean_difference": -0.125, "mean_absolute_difference_as_percent_of_the_mean_size": 20.3, "mean_absolute_difference_in_changes_between_members_as_percent_of_their_mean_size": null}}}, {"quantity": "the mean of the two charges' relaxation energies, in eV", "methods_and_checks": ["DFT, in supercells of 120 to 224 sites, with the screened hybrid HSE06, r²SCAN with 1/ε∞ of exact exchange (DD-r²SCAN), the middle-range hybrid HISS and plain r²SCAN. Each has its own band edges and its own curves, along the line between the two charges' minima. A small v is a vacancy. These missed their lab check: 20 in HSE06, mostly in GaN, were too large by 0.17 eV on average (53% of their mean), as an offset and not a factor, though changes within a host were good to 28%."], "members": [{"member": "C_Ge–v_Ge", "note": "Its own record has further notes."}, {"member": "C_Ge–N_Ge", "note": "-2 is never the stable charge. Its own record has further notes. In C_Ge–N_Ge(-2), N has left its site. In C_Ge–N_Ge(-3), N has left its site."}]}, {"quantity": "the classical barrier to capturing an electron, in eV, where the level is in the gap and the curves give one under 2.5", "methods_and_checks": ["DFT, in supercells of 120 to 224 sites, with the screened hybrid HSE06, r²SCAN with 1/ε∞ of exact exchange (DD-r²SCAN), the middle-range hybrid HISS and plain r²SCAN. Each has its own band edges and its own curves, along the line between the two charges' minima. A small v is a vacancy. These missed their lab check: half of 16 in HSE06 were 0.12 to 2.3 eV where the measured activation energy is under 0.09, so a high one doesn't show that the real capture is slow."], "members": [{"member": "C_Ge–v_Ge", "note": "Its own record has further notes. HSE06's, DD-r²SCAN's and HISS's rest on an extended curve.", "DD-r²SCAN": 0.01, "HISS": 0.01}, {"member": "C_Ge–N_Ge", "note": "-2 is never the stable charge. Its own record has further notes. In C_Ge–N_Ge(-2), N has left its site. In C_Ge–N_Ge(-3), N has left its site.", "HSE06": 0.01, "DD-r²SCAN": 0.0, "HISS": 0.01}]}]}